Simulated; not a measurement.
{"step": "Rh(Me-amd)(CO)2* → Rh(CH3NC(CH3)NCH2)(CO)2* + H*", "covered_by": "Me-amd*, 3 in the cell, or 1.9 a nm²", "abbreviations": {"Me-amd": "N,N'-dimethylacetamidinate, C4H9N2"}, "face": "Rh(111)", "about": "Part of a network of reactions for the thermal atomic layer deposition of Rh on itself. The slab was cut from the crystal at rev-vdW-DF2's lattice (a = 3.811 Å), and is 6.6 Å thick, with its lowest 50% of atoms held. In rev-vdW-DF2's tests of this slab with Cl, CO and an adatom, a finer k-mesh than the energies' moved an energy of adsorption by up to 0.01 eV (0.6%), a wider cell (where the site was the same) by 0.04 eV (2.1%), and more held layers by 0.06 eV (3.0%), where the percentages are of those energies' mean size. The clean slab has no moment in rev-vdW-DF2, but r²SCAN+rVV10 has a magnetic state that is 3 meV an atom lower, which isn't used.", "method": "Plane-wave PAW DFT in our DFT code. rev-vdW-DF2 made the structures and vibrations, from starts that learned potentials proposed, and r²SCAN+rVV10, optB88-vdW and RPBE are single points on those structures. optB88-vdW is close kin to rev-vdW-DF2, so their agreement shows little. RPBE has no dispersion, so it binds large fragments too weakly, to the slab and to each other. A star marks what is adsorbed. Energies are electronic, with no zero-point energy unless they say so. PET-MAD ran with D3 dispersion. The slab is Rh100, with its lowest 50 atoms held, in a cell of 1.57 nm² by 25 Å, with a dipole correction. Its k-mesh is 2×2 shifted for structures and 3×3 for energies, which are extrapolated from a Gaussian smearing of 0.2 eV. Each energy had a search for lower electronic states. rev-vdW-DF2's also tested for a magnet, and the other methods have spin only where it found one. In a bond or a structure the slab's atoms are marked (s) and the layer's (l), and z is from the slab's highest atom under the layer alone. Atoms count as bonded within 1.22 times the sum of their covalent radii plus 0.1 Å, and hollows of different stacking aren't told apart. Wavenumbers are with the slab held still, so by the reduced mass the stretch of a bond to one of its atoms is too low, by up to about half where that atom is much the lighter. The layer is held still too, so the stretch of a heavy atom's bond to one of its light atoms can be several times too low. The layer's copies are spectators, and whatever the equation names is added to them. Every structure has that same count, which stay whole on the slab but are arranged anew, and its energy is taken against the layer alone, as its own search arranged it, which needn't be the lowest way. What is added can squeeze the spectators into the rest of a small cell, which can cost more than on a wide face at this coverage. Only a metal atom that is added, bare or in a complex, may bond to spectators, and not if one of its ligands is their like. Any other bond to one counts as another species, and so as another step. Whether such a layer would form, or last at a process's temperature, isn't tested here. Each reactant and product is at its lowest found, in a cell of its own with the whole layer. But Rh(Me-amd)(CO)2* was sought by landing the free molecule, so a lower form may lie behind a barrier. A path may pass through such a form, and the values still count from the given one.", "the_layer_alone_in_rev-vdW-DF2": {"copies_by_their_bonds": {"N to 1 Rh (×2)": 3}}, "search": "The learned potential PET-MAD began 18 scans and 40 guesses with the bonds half made, tried tops in 64 further arrangements of the spectators, and refined the lowest. DFT tried 3 of its lowest paths, and a lower one may exist. Moves between sites, of the spectators too, are taken to be faster than the step.", "known_errors": ["Against 15 barriers of small molecules on Ru, Rh, Ir and NiAl, derived from measurements (three are those of functionals that match molecular beams, one of them RPBE), the mean absolute error was 0.41 eV (46% of the mean size) in rev-vdW-DF2, 0.50 (55%) in r²SCAN+rVV10, 0.35 (39%) in optB88-vdW and 0.16 (18%) in RPBE. On average rev-vdW-DF2 put the 7 from the gas 0.56 eV (77%) too low, the 5 splittings on the surface 0.29 eV (31%) too low and the 3 recombinations 0.28 eV (22%) too high. In rev-vdW-DF2, 29 differences between them of over 0.2 eV (0.87 on average) were 58% off, and 86% had the right sign. So rev-vdW-DF2 missed our pass mark (0.2 eV and 25%, with differences under 50% off and 85% right in sign). RPBE met it. Trends between faces are barely tested. No measured case had a halogen, a precursor or a large ligand, or was on Mo or a silicide.", "In all 26 whole reactions that were checked against tabulated enthalpies (of metal halides, carbonyls and RuO₄), all four methods put the way from the gaseous precursor to the film too far uphill, by a mean 1.6 to 1.9 eV a molecule (47% to 57% of the mean size). Their spread doesn't show this error, and how it's shared among the steps is unknown.", "That check is of clean faces. Among spectators only two values were checked, water's binding among O on Ru and CO's barrier to burning among O on Rh (with 0.44 of a layer, against the measured 0.5), and the mean absolute error was 0.18 eV (20% of the mean size) in rev-vdW-DF2, 0.33 (37%) in r²SCAN+rVV10, 0.18 (21%) in optB88-vdW and 0.27 (30%) in RPBE. These are too few for a pass.", "A lower arrangement may exist. A fragment that is no step's reactant has seldom had such a start.", "Of 161 random states and tops on covered faces, a search twice as long from another seed found one lower by over 0.1 eV for 29 (18%), by 1.12 eV at most, and only a higher one for 25. It found one for 1 of the 2 that had none.", "In 14 random cases with no spin in the narrower cells, VASP's r²SCAN+rVV10 gave the saddles' heights over their two ends within 0.008 eV of this program's on average (1.0% of their mean size), and 0.04 eV at worst."], "outcome": "The top is a saddle that was converged on DFT's forces, with a negative curvature along its mode. DFT relaxations from its two sides gave the structures before and after it. Those could stop at 0.05 eV/Å, so either may be a shelf and no true minimum.", "top_above_the_reactants_eV": {"covered": {"rev-vdW-DF2": 0.81, "r²SCAN+rVV10": 0.84, "optB88-vdW": 0.84, "RPBE": 1.22, "range": "0.41 eV, 44% of their mean size (0.03 eV without RPBE)"}, "clean": {"rev-vdW-DF2": 0.7, "r²SCAN+rVV10": 0.82, "optB88-vdW": 0.71, "RPBE": 0.42}}, "top_above_the_free_molecule_eV": {"covered": {"rev-vdW-DF2": -2.55, "r²SCAN+rVV10": -3.17, "optB88-vdW": -2.6, "RPBE": 1.21, "range": "4.38 eV, 184% of their mean size (0.62 eV without RPBE)", "signs": "differ, but only by RPBE's"}, "clean": {"rev-vdW-DF2": -2.86, "r²SCAN+rVV10": -3.4, "optB88-vdW": -2.8, "RPBE": -0.56}}, "rise_of_the_top_from_the_clean_face_eV": {"rev-vdW-DF2": 0.31, "r²SCAN+rVV10": 0.24, "optB88-vdW": 0.2, "RPBE": 1.76, "range": "1.56 eV, 249% of their mean size (0.11 eV without RPBE)", "signs": "agree"}, "entrance": "PET-MAD pressed the molecule through the layer onto the slab and lifted it off in several ways, and DFT relaxed only the highest point of the lowest one or two, with the height of its centre held and springs that keep its bonds from stretching far, which can raise it. A point whose layer then moved by over 0.8 Å is passed over, so the easiest way in may be lower. It lay 6.9 Å from the slab, and at -0.38 eV against the free molecule in rev-vdW-DF2. So no clear barrier over the gas was seen, but the potential may hide one further in. The layer moved by up to 0.3 Å in that relaxation, so a point further in may lie higher.", "rates": {"about": "By transition-state theory, at kT/h over the highest in free energy of the top and the two sides, with no tunnelling, diffusion or count of equivalent paths. Where two fragments meet, a constant is per site, and is to be multiplied by both coverages. The adsorbate's atoms vibrate harmonically on a rigid slab, with imaginary modes and those under 50 cm⁻¹ raised to that, which understates the entropy of what is loosely bound. They leave out the layer's own vibrations and the entropy of its arrangements. The products apart have no energy here, so no rise to them is counted.", "°C": [200, 300, 400], "forward": {"rev-vdW-DF2_zero_point_change_to_the_top_eV": -0.16, "rev-vdW-DF2_prefactor_over_the_top_at_300_°C_per_s": "1.3e+11", "log10_rate_constant_per_s": {"rev-vdW-DF2": [4.3, 5.5, 6.3], "r²SCAN+rVV10": [3.9, 5.2, 6.1], "optB88-vdW": [4.0, 5.2, 6.1], "RPBE": [-0.1, 1.9, 3.3], "range": [4.4, 3.6, 3.0], "range_without_RPBE": [0.4, 0.3, 0.2]}}, "from_the_gas": {"about": "Of an ideal gas that is trapped at every collision, and then either leaves or takes this step, on 15 sites a nm². It assumes a free way to where the path begins, which may be a ready hole in the layer, so the real chance may be orders of magnitude lower.", "collisions_per_site_and_s_at_10_Pa": [5200.0, 4700.0, 4300.0], "log10_chance_per_collision_if_the_way_in_is_free": {"rev-vdW-DF2": [0.0, 0.0, 0.0], "r²SCAN+rVV10": [0.0, 0.0, 0.0], "optB88-vdW": [0.0, 0.0, 0.0], "RPBE": [-20.5, -18.5, -17.1], "range": [20.5, 18.5, 17.1], "range_without_RPBE": [0.0, 0.0, 0.0]}}}, "in_rev-vdW-DF2": {"apart": {"Rh(Me-amd)(CO)2*": "Rh to 3 Rh; N to 1 Rh (×2); C to 3 Rh"}, "along_the_path": {"before": {"eV_against_the_top_on_the_structures_mesh": -0.41, "parting_C2–H4_Å": 1.14, "bonded": "Rh to 4 Rh; C to 1 Rh (×3); N to 1 Rh"}, "top": {"eV_against_the_top_on_the_structures_mesh": 0.0, "parting_C2–H4_Å": 1.59, "bonded": "Rh to 4 Rh; H to 1 Rh; C to 1 Rh (×3); N to 1 Rh"}, "after": {"eV_against_the_top_on_the_structures_mesh": -0.46, "parting_C2–H4_Å": 2.46, "bonded": "Rh to 4 Rh; C to 1 Rh (×4); H to 3 Rh; N to 1 Rh"}}, "at_the_top": {"bonds_to_the_slab_Å": {"Rh1–Rh(s)": [2.5, 2.63, 2.95, 3.08], "H4–Rh(s)": [1.7], "C7–Rh(s)": [2.17], "N12–Rh(s)": [2.06], "C17–Rh(s)": [1.98], "C19–Rh(s)": [1.94]}, "own_bonds_Å": {"Rh1–N6": 2.06, "C2–N6": 1.34, "N6–C7": 1.44, "C7–C8": 1.52, "Rh1–N12": 2.17, "C7–N12": 1.47, "N12–C13": 1.46, "Rh1–C17": 2.04, "C17–O18": 1.19, "Rh1–C19": 2.03, "C19–O20": 1.19}, "bader_charge_e": -0.73, "bader_charges_e": {"Rh1": 0.53, "C2": 0.45, "N6": -1.06, "C7": 0.53, "C8": 0.01, "N12": -0.9, "C13": 0.32, "C17": 0.77, "O18": -1.13, "C19": 0.78, "O20": -1.13}, "work_function_eV": {"the_layer_alone": 3.41, "with_it": 3.55}, "wavenumbers_cm-1": "893i 77 101 107 116 145 153 161 175 200 214 224 229 252 269 279 312 320 345 356 360 388 407 436 449 488 504 550 617 633 702 745 849 955 995 1027 1065 1072 1118 1150 1189 1297 1330 1375 1402 1408 1421 1427 1439 1521 1709 1735 2882 2893 2967 2971 2978 3004 3026 3063", "to_the_nearest_spectators_Å": ["H14–H(l) 2.10", "O20–H(l) 2.43", "H5–C(l) 2.68"], "structure_Å": "Rh1 0.00 0.00 2.01; C2 1.55 -2.64 2.53; H3 2.37 -2.20 3.09; H4 2.38 -2.24 1.24; H5 1.51 -3.74 2.53; N6 0.40 -1.95 2.55; C7 -0.84 -2.53 2.09; C8 -1.34 -3.69 2.93; H9 -1.42 -3.40 4.00; H10 -0.62 -4.53 2.86; H11 -2.30 -4.06 2.57; N12 -1.70 -1.34 1.98; C13 -2.81 -1.22 2.93; H14 -3.55 -2.02 2.78; H15 -2.43 -1.26 3.97; H16 -3.32 -0.26 2.77; C17 1.80 0.96 2.16; O18 2.45 1.14 3.14; C19 -1.32 1.54 1.92; O20 -2.04 1.92 2.79; Rh(s) -2.15 -0.93 0.00; Rh(s) 0.58 -0.89 -0.26; Rh(s) -0.85 1.52 0.04; Rh(s) 1.90 1.38 0.23; Rh(s) 1.91 -3.21 -0.08; Rh(s) -0.79 -3.20 0.03; H(l) -4.76 -3.56 3.55; H(l) -0.41 3.52 3.63; C(l) 3.99 -4.71 2.79"}}, "notes": ["Rh(Me-amd)(CO)2* is bound differently on the clean face (Rh to 3 Rh; N to 1 Rh; C to 3 Rh; C to 1 Rh), so the two faces' values are of unlike states."], "notes_on_the_results": {"doubts": ["Rh(Me-amd)(CO)2* on the clean face has a ligand that touches its Rh only by another atom than the usual C, which is 2.60 Å away."]}, "run_times": ["a search for a fragment's layers with the learned potential PET-MAD (220 atoms): 6,507 s on 16 vCPUs (AMD EPYC).", "anneals by molecular dynamics, and relaxations with a learned potential, and not DFT (145 atoms): 145 s on one shared H100.", "relaxations with a learned potential, and not DFT (145 atoms): 2 s on one shared H100.", "rev-vdW-DF2 relaxation of a slab in our DFT code, 4 runs (145 atoms): 470 to 883 s each on 16 vCPUs (AMD EPYC).", "rev-vdW-DF2 single point on a slab in our DFT code, with a search for lower electronic states, 3 runs (145 to 165 atoms): 60 to 1,149 s each on 16 vCPUs (AMD EPYC).", "a search for a fragment's poses with the learned potential PET-MAD (120 atoms): 2,304 s on 16 vCPUs (AMD EPYC).", "a search for a step's saddles with the learned potential PET-MAD, 2 runs (120 to 165 atoms): 1,268 to 3,530 s each on 16 vCPUs (AMD EPYC, Intel Xeon).", "a search for a fragment's poses among spectators with the learned potential PET-MAD (165 atoms): 1,945 s on 16 vCPUs (AMD EPYC).", "rev-vdW-DF2 search for a saddle and its ends in our DFT code, with the learned potential PET-MAD choosing the steps (165 atoms): 5,187 s on 16 vCPUs (Intel Xeon).", "r²SCAN+rVV10 single point on a slab in our DFT code, with a search for lower electronic states, 2 runs (145 to 165 atoms): 341 to 425 s each on 16 vCPUs (AMD EPYC).", "optB88-vdW single point on a slab in our DFT code, with a search for lower electronic states, 2 runs (145 to 165 atoms): 180 to 262 s each on 16 vCPUs (AMD EPYC, Intel Xeon).", "RPBE single point on a slab in our DFT code, with a search for lower electronic states, 2 runs (145 to 165 atoms): 73 to 95 s each on 16 vCPUs (AMD EPYC).", "rev-vdW-DF2 force constants of an adsorbate by finite differences in our DFT code, 4 runs (165 atoms): 1,270 to 2,630 s each on 16 vCPUs (AMD EPYC, Intel Xeon)."]}